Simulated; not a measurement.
{"formula": "Cu2In2Te3S", "space_group": "C2", "property": "point defect", "of": {"defect": "interstitial H"}, "method": {"name": "r²SCAN+rVV10 supercell at one k-point, searched from several starting structures in PBEsol, corrected for its size, and set against HSE06's band edges", "program": "VASP 6.6.1, with our DFT code for the band edges and the permittivity, and pydefect 0.10.1 for the correction", "known_error": "Hydrogen's levels were 0.07 eV from measured ones on average in eight semiconductors; formation energies were 0.5 eV off for Schottky and Frenkel pairs, nearly all in halides, and a like calculation of neutral oxygen vacancies was 0.8 eV off."}, "notes": ["Charges from +1 to −1 were calculated, in a supercell of 48 atoms whose images lie 11.3 Å apart. There, at one mean-value k-point, away from Γ, VASP relaxed twelve defect structures with PBEsol, and then, with r²SCAN+rVV10, the best at each charge that the defect held. A relaxation stops, often at its first step in the second functional, once it is predicted to gain under 4 meV more in the first or 8 meV in the second, and that gain is counted. One that runs out of steps may have up to 50 meV left. The size correction (after Kumagai and Oba) uses a static permittivity of 12.5 to 13.7 by axis, from our DFT code's perturbation theory with r²SCAN. That functional gives this crystal a direct gap of only 0.45 eV, so the permittivity is a rough one, from a coarse k-mesh that avoids the points of high symmetry.", "H₂ is taken as no richer than at 1000 K and 1 bar, and all else is at 0 K. Steam and hydrogen's other gaseous compounds are counted only as solids at 0 K, so in a crystal that hydrogen reduces easily the true formation energy is higher.", "Only its likeliest places were calculated, so a lower one may have been missed. Only the nearest neighbours are listed, so longer bonds may be left out.", "The remaining notes are on the crystal's structure and ground state.", "r²SCAN+rVV10 puts Cu's and Ag's filled d levels too high, so such a compound's gap is typically 0.6 to 1.1 eV too narrow, and can close.", "With spin–orbit coupling a gap in r²SCAN+rVV10 is usually too narrow, so it needn't be nearer the real one than the gap without."], "structure": {"cell": {"a": 13.473, "b": 6.014, "c": 6.04, "beta": 116.6}, "sites": [["Cu", "4c", 0.1131, 0, 0.8351], ["In", "4c", 0.1203, 0.4564, 0.3844], ["Te", "2a", 0, 0.759, 0], ["Te", "4c", 0.2492, 0.7257, 0.7884], ["S", "2b", 0, 0.2036, 0.5]], "relaxed_in": "r²SCAN+rVV10", "starting_structure": "a calculated one from the Open Quantum Materials Database"}, "values": {"host_band_gap_eV": 0.99, "stable_charges": [1, -1], "transition_levels": [{"charges": "+1/-1", "above_valence_band_eV": 0.63, "below_conduction_band_eV": 0.36}], "formation_energy_with_fermi_level_at_valence_band_top_eV": {"+1": 1.23, "-1": 2.49}, "formation_energy_with_fermi_level_in_mid_gap_eV": 1.72, "growth_for_these_energies": {"favours_the_defect": "most", "chemical_potentials_from_elements_at_0_K_eV": {"H": -0.71}, "in_equilibrium_with": ["H₂ gas at 1000 K and 1 bar"]}}, "ground_state": {"method": "r²SCAN+rVV10", "program": "our DFT code", "energy_above_hull_meV_per_atom": 20, "magnetic_order": "none"}, "notes_on_the_results": {"notes": ["Aligned by the mean electrostatic potential, HSE06's valence-band top lies 0.42 eV below r²SCAN+rVV10's, and its conduction-band bottom 0.15 eV above r²SCAN+rVV10's, whose gap is 0.43 eV with the supercell's settings. These values leave out spin–orbit coupling, which narrows the ground state's gap by 0.12 eV. Unless it is said below, a deep level stays put while those edges move, so its depth changes by that edge's shift.", "The level (+1/−1) takes more than one electron at once (negative U), and there the charge 0 lies 0.35 eV higher by a hydrogen-like estimate.", "At a charge of +1, it has 1 S at 1.40 Å, and one Cu atom has moved 0.8 Å away from it. At a charge of −1, it has 2 In at 1.93 Å."]}, "run_times": {"this_property": ["Our DFT code, r²SCAN single point, 2 runs (8 atoms): 14 s (50 k-points) and 20 s (200 k-points) on 4 vCPUs.", "Our DFT code, r²SCAN single point with band energies, 3 runs (8 atoms): from 10 s (5×5×5 k-mesh, bands at 4 k-points) to 40 s (96 k-points, bands at 194 k-points) on 4 vCPUs, summing to 67 s.", "Our DFT code, HSE06 single point with band energies (8 atoms, 75 k-points, bands at 1 k-point): 2.0 min on 16 vCPUs (Intel Xeon).", "Our DFT code, HSE06 single point (8 atoms, 75 k-points): 62 s on 16 vCPUs (AMD EPYC).", "Our DFT code, r²SCAN DFPT permittivity and Born charges with their ground state (8 atoms, 48 k-points): 6.6 min on 4 vCPUs (AMD EPYC 9R45).", "Our DFT code, r²SCAN DFPT Γ-point phonons with their ground state (8 atoms, 48 k-points): 29 min on 4 vCPUs (AMD EPYC 9R45).", "pydefect, finite-size charge corrections, 12 runs: 2 to 3 s each on 4 vCPUs (AMD EPYC), summing to 28 s.", "Its runs, timed or not, include those on the perfect crystal, and any on an element, but not those behind its hull of competing phases."]}}